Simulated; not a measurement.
{"step": "CH3N* → CH3* + N*", "face": "Co(0001)", "about": "Part of a network of reactions for the thermal atomic layer deposition of Co on itself. The slab was cut from the crystal at rev-vdW-DF2's lattice (a = 2.478, c = 4.003 Å), and is 6.0 Å thick, with its lowest 50% of atoms held. It's a magnet in rev-vdW-DF2, with up to 1.7 μB on an atom, and the learned potentials that proposed its structures take no spin. In rev-vdW-DF2's tests of this slab with Cl, CO and an adatom, a finer k-mesh than the energies' moved an energy of adsorption by up to 0.02 eV (1.2%), a wider cell (where the site was the same) by 0.01 eV (0.7%), and more held layers by 0.02 eV (0.9%), where the percentages are of those energies' mean size. r²SCAN+rVV10 makes the clean slab a stronger magnet than rev-vdW-DF2 does (1.80 μB an atom against 1.67), and can stand apart on it: counted from CH₄ and H₂, it puts a C atom 0.67 eV higher, against at most 0.13 on the pure metals without spin.", "method": "Plane-wave PAW DFT in our DFT code. rev-vdW-DF2 made the structures and vibrations, from starts that learned potentials proposed, and r²SCAN+rVV10, optB88-vdW and RPBE are single points on those structures. optB88-vdW is close kin to rev-vdW-DF2, so their agreement shows little, and RPBE has no dispersion, so it binds large fragments too weakly. A star marks what is adsorbed. Each fragment is alone in its cell on a clean face, where a film that grows is crowded and rough. Energies are electronic, with no zero-point energy unless they say so. The slab is Co64, with its lowest 32 atoms held, in a cell of 0.85 nm² by 22.5 Å, with a dipole correction. Its k-mesh is 2×2 shifted for structures and 3×3 shifted for energies, which are extrapolated from a Gaussian smearing of 0.2 eV. Each energy had a search for lower electronic states. rev-vdW-DF2's also tested for a magnet, and the other methods have spin only where it found one. Wavenumbers are with the slab held still, so by the reduced mass the stretch of a bond to one of its atoms is too low, by up to about half where that atom is much the lighter. Reactants and products are each at their lowest found, and apart, from runs that aren't among those timed here. Atoms count as bonded within 1.22 times the sum of their covalent radii plus 0.1 Å, and hollows of different stacking aren't told apart.", "search": "The learned potential PET-MAD began 18 scans and 40 guesses with the bonds half made, and refined the lowest, which it also tried at 24 other places. Another learned potential climbed from 32 copies of the lowest tops. DFT tried 3 of the lowest paths, and a lower one may exist. Moves between sites and conformers are taken to be faster than the step. One calculator jumped between all these structures, which is the likely cause of any warning on its trajectory's energy.", "known_errors": ["Against 15 barriers of small molecules on Ru, Rh, Ir and NiAl, derived from measurements (three are those of functionals that match molecular beams, one of them RPBE), the mean absolute error was 0.41 eV (46% of the mean size) in rev-vdW-DF2, 0.50 (55%) in r²SCAN+rVV10, 0.35 (39%) in optB88-vdW and 0.16 (18%) in RPBE. On average rev-vdW-DF2 put the 7 from the gas 0.56 eV (77%) too low, the 5 splittings on the surface 0.29 eV (31%) too low and the 3 recombinations 0.28 eV (22%) too high. In rev-vdW-DF2, 29 differences between them of over 0.2 eV (0.87 on average) were 58% off, and 86% had the right sign. So rev-vdW-DF2 missed our pass mark (0.2 eV and 25%, with differences under 50% off and 85% right in sign). RPBE met it. Trends between faces are barely tested. No measured case had a halogen, a precursor or a large ligand, or was on Mo or a silicide.", "A random 162 steps were searched again on PET-MAD alone, about three times as hard and from another seed. In rev-vdW-DF2 its top was over 0.1 eV lower (about 14% of a typical barrier) in 24, and that much higher in 11. Only 10 of the lower ones were converged saddles that lead to the products, and those were at most 0.5 eV lower.", "As a test of the program alone, VASP made r²SCAN+rVV10 single points on the same structures for 1099 steps of smaller fragments without spin. Its barriers differed from our DFT code's by a mean 0.004 eV (0.6% of their mean size), and by at most 0.03."], "outcome": "The top is a saddle that was converged on DFT's forces, with a negative curvature along its mode. DFT relaxations from its two sides gave the structures before and after it. Those could stop at 0.05 eV/Å, so either may be a shelf and no true minimum.", "top_above_the_reactants_eV": {"rev-vdW-DF2": 1.55, "r²SCAN+rVV10": 1.78, "optB88-vdW": 1.56, "RPBE": 1.67, "range": "0.23 eV, 14% of their mean size (0.23 eV without RPBE)"}, "reaction_energy_eV": {"rev-vdW-DF2": 0.12, "r²SCAN+rVV10": 0.3, "optB88-vdW": 0.2, "RPBE": 0.4, "range": "0.28 eV, 110% of their mean size (0.18 eV without RPBE)", "signs": "agree"}, "rates": {"about": "By transition-state theory, at kT/h over the highest in free energy of the top and the two sides, with no tunnelling, diffusion or count of equivalent paths. Where two fragments meet, a constant is per site, and is to be multiplied by both coverages. The adsorbate's atoms vibrate harmonically on a rigid slab, with imaginary modes and those under 50 cm⁻¹ raised to that, which understates the entropy of what is loosely bound.", "°C": [200, 300, 400], "forward": {"rev-vdW-DF2_zero_point_change_to_the_top_eV": -0.1, "rev-vdW-DF2_prefactor_over_the_top_at_300_°C_per_s": "7.8e+12", "log10_rate_constant_per_s": {"rev-vdW-DF2": [-2.6, 0.2, 2.1], "r²SCAN+rVV10": [-5.1, -1.9, 0.4], "optB88-vdW": [-2.7, 0.1, 2.0], "RPBE": [-3.9, -0.9, 1.2], "range": [2.5, 2.1, 1.7], "range_without_RPBE": [2.5, 2.1, 1.7]}}, "backward": {"rev-vdW-DF2_zero_point_change_to_the_top_eV": 0.03, "rev-vdW-DF2_prefactor_over_the_top_at_300_°C_per_s": "2.1e+13", "log10_rate_constant_per_s": {"rev-vdW-DF2": [-2.2, 0.5, 2.5], "r²SCAN+rVV10": [-2.8, 0.0, 2.0], "optB88-vdW": [-1.5, 1.1, 3.0], "RPBE": [-0.6, 1.9, 3.6], "range": [2.2, 1.9, 1.6], "range_without_RPBE": [1.3, 1.1, 1.0]}}}, "in_rev-vdW-DF2": {"apart": {"CH3N*": "N to 3 Co", "CH3*": "C to 3 Co", "N*": "N to 3 Co"}, "along_the_path": {"before": {"eV_against_the_top_on_the_structures_mesh": -1.53, "parting_C1–N5_Å": 1.46, "bonded": "N to 3 Co"}, "top": {"eV_against_the_top_on_the_structures_mesh": 0.0, "parting_C1–N5_Å": 1.96, "bonded": "C to 1 Co; N to 3 Co"}, "after": {"eV_against_the_top_on_the_structures_mesh": -1.31, "parting_C1–N5_Å": 3.15, "bonded": "C to 3 Co; N to 3 Co"}}, "at_the_top": {"bonds_to_the_slab_Å": {"C1–Co(s)": [2.19], "N5–Co(s)": [1.77, 1.78, 1.79]}, "own_bonds_Å": {"C1–H2": 1.11, "C1–H3": 1.09, "C1–H4": 1.09}, "bader_charge_e": -0.77, "bader_charges_e": {"C1": -0.08, "H2": 0.04, "H3": 0.05, "H4": 0.05, "N5": -0.83}, "work_function_eV": {"clean": 5.21, "with_it": 4.81}, "d_band_centre_of_the_bonded_atoms_when_clean_eV": -1.39, "moment_of_the_cell_μB": {"clean": 106.89, "with_it": 104.56}, "largest_move_of_a_slab_atom_Å": 0.17, "wavenumbers_cm-1": "518i 105 150 261 342 455 509 677 812 1118 1358 1379 2873 3049 3124", "structure_Å": "C1 0.00 0.00 2.35; H2 0.00 1.10 2.22; H3 -0.92 -0.34 2.83; H4 0.91 -0.34 2.84; N5 0.01 -1.48 1.06; Co(s) 0.01 0.04 0.15; Co(s) 1.31 -2.19 0.05; Co(s) -1.28 -2.20 0.06"}}, "run_times": ["a search for a fragment's poses with the learned potential PET-MAD (69 atoms): 163 s on 16 vCPUs (Intel Xeon).", "a search for a step's saddles with the learned potential PET-MAD (69 atoms): 897 s on 16 vCPUs (Intel Xeon).", "rev-vdW-DF2 search for a saddle and its ends in our DFT code, with the learned potential PET-MAD choosing the steps, 2 runs (69 atoms): 727 to 758 s each on 16 vCPUs (AMD EPYC).", "rev-vdW-DF2 relaxation of a slab in our DFT code (64 atoms): 82 s on 16 vCPUs (Intel Xeon).", "rev-vdW-DF2 single point on a slab in our DFT code, with a search for lower electronic states, 3 runs (64 to 69 atoms): 138 to 498 s each on 16 vCPUs (Intel Xeon).", "r²SCAN+rVV10 single point on a slab in our DFT code, with a search for lower electronic states, 2 runs (64 to 69 atoms): 241 to 879 s each on 16 vCPUs (AMD EPYC, Intel Xeon).", "optB88-vdW single point on a slab in our DFT code, with a search for lower electronic states, 2 runs (64 to 69 atoms): 277 to 316 s each on 16 vCPUs (Intel Xeon).", "RPBE single point on a slab in our DFT code, with a search for lower electronic states, 2 runs (64 to 69 atoms): 124 to 126 s each on 16 vCPUs (AMD EPYC).", "searches for saddles and their ends with a learned potential, and not DFT (69 atoms): 13 s on one shared H100.", "rev-vdW-DF2 force constants of an adsorbate by finite differences in our DFT code (69 atoms): 554 s on 16 vCPUs (AMD EPYC)."]}